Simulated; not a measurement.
{"formula": "CdZn3Te4", "space_group": "P-43m", "property": "point defect", "of": {"defect": "interstitial H"}, "method": {"name": "r²SCAN+rVV10 supercell at one k-point, searched from several starting structures in PBEsol, corrected for its size, and set against HSE06's band edges", "program": "VASP 6.6.1, with our DFT code for the band edges and the permittivity, and pydefect 0.10.1 for the correction", "known_error": "Hydrogen's levels were 0.07 eV from measured ones on average in eight semiconductors; formation energies were 0.5 eV off for Schottky and Frenkel pairs, nearly all in halides, and a like calculation of neutral oxygen vacancies was 0.8 eV off."}, "notes": ["Charges from +1 to −1 were calculated, in a supercell of 48 atoms whose images lie 10.7 Å apart. There, at one mean-value k-point, away from Γ, VASP relaxed ten defect structures with PBEsol, and then, with r²SCAN+rVV10, the best at each charge that the defect held. A relaxation stops, often at its first step in the second functional, once it is predicted to gain under 4 meV more in the first or 8 meV in the second, and that gain is counted. One that runs out of steps may have up to 50 meV left. The size correction (after Kumagai and Oba) uses a static permittivity of 10.5.", "H₂ is taken as no richer than at 1000 K and 1 bar, and all else is at 0 K.", "Only its likeliest places were calculated, so a lower one may have been missed. Only the nearest neighbours are listed, so longer bonds may be left out.", "The remaining notes are on the crystal's structure and ground state.", "The gap in r²SCAN+rVV10 is typically 20 to 30% too narrow, by our tests.", "With spin–orbit coupling a gap in r²SCAN+rVV10 is usually too narrow, so it needn't be nearer the real one than the gap without."], "structure": {"cell": {"a": 6.192}, "sites": [["Cd", "1a", 0, 0, 0], ["Zn", "3c", 0, 0.5, 0.5], ["Te", "4e", 0.2598, 0.2598, 0.2598]], "relaxed_in": "r²SCAN+rVV10", "starting_structure": "an ordered model of a disordered alloy, made by putting other elements into a structure from the Materials Project or the Crystallography Open Database and relaxing it with the learned potential PET-OMat"}, "values": {"host_band_gap_eV": 2.04, "stable_charges": [1, -1], "transition_levels": [{"charges": "+1/-1", "above_valence_band_eV": 1.02, "below_conduction_band_eV": 1.02}], "formation_energy_with_fermi_level_at_valence_band_top_eV": {"+1": 1.22, "-1": 3.25}, "formation_energy_with_fermi_level_in_mid_gap_eV": 2.23, "growth_for_these_energies": {"favours_the_defect": "most", "chemical_potentials_from_elements_at_0_K_eV": {"H": -0.71}, "in_equilibrium_with": ["H₂ gas at 1000 K and 1 bar"]}}, "ground_state": {"method": "r²SCAN+rVV10", "program": "our DFT code", "energy_above_hull_meV_per_atom": 11, "magnetic_order": "none"}, "notes_on_the_results": {"notes": ["Aligned by the mean electrostatic potential, HSE06's valence-band top lies 0.25 eV below r²SCAN+rVV10's, and its conduction-band bottom 0.23 eV above r²SCAN+rVV10's, whose gap is 1.57 eV with the supercell's settings. These values leave out spin–orbit coupling, which narrows the ground state's gap by 0.27 eV. Unless it is said below, a deep level stays put while those edges move, so its depth changes by that edge's shift.", "The level (+1/−1) takes more than one electron at once (negative U), and there the charge 0 lies 0.36 eV higher with its hole self-trapped (and its self-interaction taken out).", "At a charge of +1, it has 1 Te at 1.70 Å and 1 Zn at 2.01 Å. At a charge of −1, it has 2 Zn at 1.62 to 1.87 Å, and one Zn atom has moved 1.1 Å towards it.", "The following capture's numbers are only for information, and aren't settled, since one of its two states is never stable. At a charge of 0 the defect can capture an electron from the conduction-band bottom, which frees 1.38 eV. The atoms then move, by 9.9 amu^½ Å in mass-weighted distance, and give 0.88 eV to phonons, so the emission peaks at 0.50 eV. Of that relaxation, 0.11 eV is the correction for the cell's size, mostly for the ions' polarisation beyond it. The motion and its forces are only those within the cell. By the forces that set off that motion, the phonons' mean energy is 19 meV, and so the Huang–Rhys factor is 47. That makes the band 0.30 eV wide at half its height in the cold, and 0.51 eV at 300 K. The two states' parabolas cross 0.07 eV up, which is the classical barrier to capture without light. Any error in HSE06's gap passes into these energies. This capture is at the level (0/−1), 0.66 eV above the valence-band top and 1.38 eV below the conduction-band bottom. That isn't among the levels above, since the state at a charge of 0 misses being stable by 0.36 eV where it comes nearest. In that state the hole traps itself. 28% of its orbital is on one H, with 32% in all on three Te and 14% on one Zn nearby. The H's 2 bonds to Zn, of 1.62 to 1.87 Å, lengthen by between 0.08 and 1.23 Å. The H moves 0.75 Å relative to those neighbours. Of the atoms that hold it, one H and one Te close from 3.30 to 2.75 Å.", "With the Fermi level at the valence-band top, the formation energy is 2.59 eV at a charge of 0. By these runs that charge is never stable."]}, "run_times": {"this_property": ["Our DFT code, r²SCAN single point, 2 runs (8 atoms): 6 s (54 k-points) and 10 s (256 k-points) on 4 vCPUs (AMD EPYC).", "Our DFT code, r²SCAN single point with band energies, 3 runs (8 atoms): from 6 s (5×5×5 k-mesh, bands at 4 k-points) to 10 s (54 k-points, bands at 19 k-points) on 4 vCPUs (AMD EPYC), summing to 25 s.", "Our DFT code, HSE06 single point with band energies (8 atoms, 54 k-points, bands at 1 k-point): 18 s on 16 vCPUs (AMD EPYC).", "Our DFT code, r²SCAN DFPT Γ-point phonons, permittivity and Born charges with their ground state (8 atoms, 54 k-points, 6×6×6 k-mesh for the density and further k-points of its own for the field's response): 75 s on 4 vCPUs (AMD EPYC).", "pydefect, finite-size charge corrections, 14 runs: 1 to 3 s each on 4 vCPUs (AMD EPYC), summing to 30 s.", "Its runs, timed or not, include those on the perfect crystal, and any on an element, but not those behind its hull of competing phases."]}}